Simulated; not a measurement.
{"film": "amorphous In–Ga–Zn oxide (In:Ga:Zn = 4:2:3)", "defect": "one added F", "series": "Added F atoms in amorphous In–Ga–Zn oxide (In:Ga:Zn = 4:2:3), from site to site", "method": "Plane-wave PAW DFT in our DFT code, at the one k-point (¼, ¼, ¼) and at the film's own fixed lattice. r²SCAN found the structures, with the middle of a smooth cutoff at 330 eV in the searches and then at 540 eV. HSE06, DD-PBE0 and HISS are single points at those structures, at 510 eV. DD-PBE0 has 1/ε∞ = 0.267 of exact exchange, by the film's calculated ε∞, and HISS is a double range-separated hybrid. An even number of electrons was relaxed without spin, and then tested for a lower magnetic state in r²SCAN, but not in the hybrids. \"HSE06, relaxed\" is no single point, but has each structure converged again in HSE06. At each charge DFT relaxed starting structures about the site. Where a first round of those gave a form of the wanted sort, with an even number of electrons, a learned potential proposed more. The lowest form of that sort was taken, which needn't be the lowest in the cell. Where hops were searched, it then settled, step by step, into any lower minimum that it reaches with its charge kept, either over less than 0.2 eV or, if that minimum is no hop away, by a way no higher than its lowest hop. The film wasn't annealed about it. Only the ion F⁻ was searched, between the film's atoms or in the place of an O that it pushes out. The first starts lay within about 3.5 Å of the chosen O, and were followed wherever they relaxed to. A formation energy has the Fermi level at the same method's conduction edge, counts F from ½F₂ at rest, and has Kumagai and Oba's correction for a charge's images. The edges are from a 2×2×2 mesh through Γ. Electrons that spread over more than a quarter of the atoms are the band's, and give no value. Atoms' charges and spins, lengths and harmonic wavenumbers are r²SCAN's, the last with all but the defect's own atoms held. A free energy adds the ideal gases, those atoms' modes and an O₂'s spin states, less the chosen O's three modes for each O of the film that those atoms include or replace, and no other change in the film's vibrations or edges. To see whether the glass itself had relaxed, each of r²SCAN's forms was undone and relaxed, which can miss a gain. A form one hop away wasn't, and may include one. It's the end of a hop that was recorded, and others may end lower. In, Ga and Zn count as bonded to O, F or N within 2.65, 2.35 and 2.5 Å, and to Cl within 0.35 more. Two anions are bonded within 2.1 Å, or 2.3 with Cl. A metal's count of O leaves out an added O₂. Its bond to O is broken or made if it passes that length by 0.15 Å on both sides. Coordinates are in Å from the middle of the defect's anions, or from the O that has most of a lone hole, as are a form's distances to the chosen site and to other forms. The film's change leaves out any atom that is added or taken out, with its bonds.", "film's_making": "The film is modelled by 6 cubic, periodic and stoichiometric cells of 168 atoms, with no surface and no hydrogen of their own. A learned potential cooled each from a melt, at 10 K/ps from 1,900 to 700 K, at no pressure. 2 more of this film's cells were dropped for beginning to crystallise. r²SCAN relaxed the cells to zero pressure, though a cube keeps a shear stress of about 1 GPa, and aged them: it put a vacancy (neutral, and +2) or a proton at each O, or a hydride beside each metal atom, relaxed, undid that and relaxed again, and kept any form that was over 0.04 eV lower with no O–O or metal–metal bond. A wider search can still find lower ones. A sputtered or ALD film isn't made so, and its structure may differ.", "known_errors": "At 30 sites of ten such defects in three compositions, r²SCAN's search was repeated with up to twice the starts and other random shakes. Of their 55 forms, 51 kept their energy within 0.05 eV. The other four differed by 0.3 to 0.5 eV (20 to 35% of r²SCAN's mean gap), two each way, so a search can miss a lower form. In cells four times as large, relaxed again in r²SCAN at the lower cutoff and with no new search, 55 formation energies moved by 0.13 eV, and 39 levels by 0.12 (root mean squares; both about 9% of that gap). Those of charged added O, of two holes and of two trapped electrons moved by up to 0.5. At the same structures, 16 r²SCAN levels differed in VASP by 0.04 eV, and 47 formation energies by 0.08 (root mean squares; 3 and 6% of that gap).", "lab_check": "No energy or level of this defect in an amorphous film was compared with a measurement, so those and their trends with composition are unchecked. In crystals, the enthalpies of making ZnF₂ and GaF₃ from their metals' oxides and F₂, with O₂ given off, were compared with measured ones, at 298 K and with r²SCAN's harmonic modes. HSE06's were 2.5% off (0.05 eV for each F; a root mean square), within our bar of 0.2 eV, r²SCAN's and DD-PBE0's 3%, and HISS's 6%. HSE06's gap of amorphous InGaZnO₄ is 21% under measured ones, and DD-PBE0's and HISS's are 8 to 9% over.", "cell": {"atoms": "In32 Ga16 Zn24 O96", "side_Å": 13.0, "film's_density_g/cm³": 6.04}, "site": "cell 3, site 123, an O that was chosen at random, apart from its cell's others", "cell's_gap_eV": {"r²SCAN": 1.14, "HSE06": 2.24, "DD-PBE0": 3.1, "HISS": 3.12, "HSE06, relaxed": 2.34}, "calculated_static_permittivity_in_the_correction": 13.1, "charges": [{"charge": "−1", "starting_structures": "54", "it_is": "a fluoride ion", "its_anions": [{"atom": "F", "its_metals_(and_how_many_O_each_has)": "In at 2.09 Å (5 O), In at 2.09 Å (5 O)", "Bader_charge_e": -0.78}], "from_the_chosen_site_Å": 5.98, "film's_change": {"furthest_move": "O by 2.43 Å", "move_over_0.5_Å": "1 O and 1 Zn", "bonds_broken": "1 In–O", "bonds_made": "1 In–O and 1 Zn–O"}, "atoms_within_3.5_Å_xyz": "F 0.00 0.00 0.00; In -1.62 -0.42 1.25; In 1.21 1.52 -0.78; O -0.77 -2.48 0.89; O 2.83 0.26 -0.28; O -2.84 0.35 -0.40; Zn 0.18 -1.19 -2.71; O 1.06 0.68 -2.73; O -1.57 1.83 1.82; O -0.70 2.77 -0.99; O -0.69 -0.34 3.19; Zn 2.93 -0.94 1.26; O -1.39 -2.15 -2.19; O 1.41 3.00 0.84; Ga -2.48 2.04 -1.27; O -1.89 0.87 -2.79", "its_own_atoms'_wavenumbers_cm⁻¹": [495, 222, 118], "formation_energy_eV": {"r²SCAN": -3.99, "HSE06": -3.99, "DD-PBE0": -4.4, "HISS": -4.71, "HSE06, relaxed": -4.01}, "of_which_the_images'_correction_in_r²SCAN_eV": 0.1, "to_add_for_a_free_energy_eV": {"against": "1 bar of F₂", "100 °C": 0.31}}], "notes": ["At charge −1, the film doesn't go back once the defect is undone, but in r²SCAN stays 0.16 eV over where it began."], "note_on_the_runs": "A run of rough relaxations has up to four, with the time of all and the steps of the longest.", "run_times": ["rough r²SCAN relaxations of a search, in our DFT code, 16 runs (168 to 169 atoms): 150 to 2,194 s each on 4 vCPUs (AMD EPYC, Intel Xeon).", "relaxations with a learned potential, and not DFT (169 atoms): 7 s on one shared H100.", "r²SCAN relaxation and single point, in our DFT code, 3 runs (168 to 169 atoms): 205 to 504 s each on 8 vCPUs (AMD EPYC, Intel Xeon).", "single points in HSE06, DD-PBE0, HISS, with the search for lower states, in our DFT code (169 atoms): 47 s on one H100.", "HSE06 relaxation and single point, in our DFT code (169 atoms): 23 s on one H100.", "r²SCAN force constants by finite differences, in our DFT code, 2 runs (168 to 169 atoms): 251 to 281 s each on 8 vCPUs (AMD EPYC, Intel Xeon).", "the molecule F₂ in each method, with its modes, in our DFT code (2 atoms): 270 s on 8 vCPUs (AMD EPYC).", "rough r²SCAN relaxations of a search, in our DFT code (168 atoms): 65 s on 8 vCPUs (AMD EPYC).", "single points in HSE06, DD-PBE0, HISS, with the search for lower states, in our DFT code (168 atoms): 39 s on one H200.", "HSE06 relaxation and single point, in our DFT code (168 atoms): 22 s on one H200.", "single points in r²SCAN, HSE06, DD-PBE0, HISS, with the search for lower states, in our DFT code (168 atoms): 120 s on one H200.", "single points in HSE06, with the search for lower states, in our DFT code (168 atoms): 36 s on one H200."]}